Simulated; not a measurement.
{"formula": "NaHSeO4", "space_group": "P2_1/c", "property": "surface energy and band edges", "of": {"face": "(0 0 1)", "termination": "Na, with O at 0.24 Å beneath it as cut"}, "method": {"name": "r²SCAN on a slab, with HSE06 for the band edges that are marked so", "program": "dft", "known_error": "In our tests on ten faces, ionisation energies were on average 0.4 eV off in HSE06 and 0.8 in r²SCAN, and up to 1.1 and 1.7 too low (MgO), and seven faces' affinities 0.3 and 0.4 eV off on average, and up to 0.9 and 1.2; the surface energy is untested."}, "notes": ["The cut breaks 14.4 Na–O (2.42 to 2.47 Å) bonds per nm², for the two new faces together.", "The slab is bare and stoichiometric. A learned potential (PET-OMat) chose its cut and starting positions, from which r²SCAN relaxed it, with its middle held. A reconstruction may have been missed.", "The remaining notes are on the crystal's structure and ground state.", "The gap in r²SCAN is typically 20 to 30% too narrow, by our tests."], "structure": {"cell": {"a": 5.283, "b": 7.899, "c": 9.34, "beta": 111.83}, "sites": [["Na", "4e", -0.0028, 0.0019, 0.2954], ["H", "4e", 0.3731, 0.0366, 0.1317], ["Se", "4e", 0.4151, 0.7252, 0.5619], ["O", "4e", 0.2294, 0.6086, 0.0484], ["O", "4e", 0.2683, 0.2456, 0.8232], ["O", "4e", 0.2714, 0.5677, 0.6393], ["O", "4e", 0.3808, 0.6552, 0.3907]], "relaxed_in": "r²SCAN", "starting_structure": "a measured one from the Crystallography Open Database", "slab": {"atoms": 84, "thickness_A": 26.0, "surface_cell": {"a": 5.28, "b": 7.9, "gamma": 90.0}}}, "values": {"surface_energy_J_per_m2": 0.31, "ionisation_energy_eV": 7.05, "electron_affinity_eV": 2.52, "ionisation_energy_hse06_eV": 7.96, "electron_affinity_hse06_eV": 2.12, "gap_at_face_eV": 4.53, "tensile_surface_stress_averaged_over_directions_N_per_m": -0.1, "outer_atoms_move_out_from_slab_middle_A": {"Na": -0.26}}, "ground_state": {"method": "r²SCAN", "program": "dft", "energy_above_hull_meV_per_atom": 0, "magnetic_order": "none"}, "run_times": {"this_property": ["The learned potential PET-OMat, first guess at the structure, which DFT may not use (28 atoms): 10 s on 4 vCPUs (AMD EPYC).", "The learned potential PET-OMat, screening and relaxations of candidate slabs, 4 runs: from 2.3 min (at most 128 atoms, 1 face) to 15 min (at most 128 atoms, 13 faces) on 16 vCPUs, summing to 25 min.", "r²SCAN relaxation in a fixed cell, 6 runs (cell with vacuum): from 39 s (84 atoms, 6 k-points, 6 steps) to 2.6 min (140 atoms, 6 k-points, 7 steps) on 16 vCPUs (Intel Xeon), summing to 8.3 min.", "r²SCAN single point, 9 runs (cell with vacuum): from 9 s (56 atoms, 6 k-points) to 45 s (84 atoms, 6 k-points) on 16 vCPUs (Intel Xeon), summing to 4.2 min.", "r²SCAN single point, 3 runs (28 atoms): from 25 s (36 k-points) to 38 s (40 k-points) on 4 vCPUs (Intel Xeon), summing to 90 s.", "r²SCAN single point with band energies, 3 runs (cell with vacuum): from 84 s (84 atoms, 8 k-points, bands at 22 k-points) to 4.0 min (140 atoms, 6 k-points, bands at 14 k-points) on 16 vCPUs (Intel Xeon), summing to 7.2 min.", "r²SCAN single point with band energies, 2 runs (28 atoms, bands at 1 k-point): 18 s (16 k-points) and 20 s (24 k-points) on 4 vCPUs (Intel Xeon).", "HSE06 single point with band energies (28 atoms, 16 k-points, bands at 1 k-point): 15 s on 16 vCPUs (Intel Xeon).", "HSE06 single point, 3 runs (cell with vacuum): from 1.7 min to 3.2 min (both of those: 56 atoms, 6 k-points) on 16 vCPUs (Intel Xeon), summing to 7.7 min.", "Together these used 14 vCPU-hours.", "These runs were for 3 cuts of its faces together."]}}